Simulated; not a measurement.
{"material": "amorphous Sn₀.₉Zr₀.₁O₂ on AlGaAs₂", "family": "amorphous insulators on silicon, germanium and other cubic channels", "design": {"channel": "AlGaAs2", "host": "Sn", "guest": "Zr", "share": 0.1, "nitrogen": 0}, "what": "one periodic stack of amorphous Sn₀.₉Zr₀.₁O₂ and AlGaAs₂(001), with two interfaces", "formula": "Al24Ga24Sn41Zr5As40O104", "method": "A stack is periodic, with two abrupt interfaces on AlGaAs₂(001), and has no native oxide, interlayer, hydrogen or fixed charge. Both of the channel's faces end in Al and Ga. The insulator has just enough extra anions to take the electrons of the faces' cut bonds. The channel is an unstrained, ordered cell of eight atoms, and not a random alloy. The insulator was melted and quenched between the faces by the learned potential PET-MAD, with every mass set to 25 u, under restraints that keep the channel whole, its back bonds free of anions, the anions apart and the film unpolarised. Then r²SCAN relaxed it for up to about eight steps at one k-point, with the channel's inner planes held, and lined up the two sides by the potentials at their atoms. The insulator's edges are medians over 6 cells of the glass alone, which PET-MAD quenched and r²SCAN relaxed. They are from PBE0 with 1/ε∞ of exact exchange, in one snapshot of PET-MAD's zero-point and 300 K vibrations. The channel's edges are HSE06's at r²SCAN's lattice, with the valence edge raised as spin–orbit coupling raises r²SCAN's. The code is our DFT code, but for the channel's lattice and spin–orbit shift and the glass's ε∞, which are VASP's.", "check_against_measurements": {"summary": "This method failed its check, against internal photoemission from one group on 12 channels and photoemission from seven groups on silicon. Between channels, a change in the insulator's conduction edge over the channel's valence edge was 0.68 eV off (root mean square), where 0.5 was allowed and predicting no change gives 0.70. A change of insulator was 0.69 eV off for electrons, against 0.64, and 0.87 for holes, against 0.92. Without silica, both were about twice as far off as predicting no change. Against internal photoemission, the conduction edges of insulators other than silica lay 0.5 eV too low on silicon, on average, and 0.5 eV too high on germanium. Barriers for holes were 0.7 eV too high on average, and Al₂O₃'s and HfO₂'s on silicon 0.9 to 2.3 eV too high. Nine of the alloy channels weren't compared, SiGe among them. The channel's gap, which the barrier for electrons subtracts, is unchecked, as are the density, the permittivity and the bonds.", "properties": {}}, "caveats": ["The potential feels no long-range field, and it sets where the ions near the interface end up, and so the interface's dipole. Melting eight pairs again in r²SCAN moved their mean barriers by up to 0.7 eV, and the standard errors leave that out.", "A stack has a gap if r²SCAN gives it over 0.3 eV at its one k-point. The others are averaged in, and the mean is unsound if they are the majority.", "By our own rule, a cell is partly crystallised if its cations' strongest Bragg peak is over half a perfect crystal's. Glassy ones have 0.15 to 0.4 of it, and some lie between.", "The hybrid's gaps of these glasses can miss those of real films by about 2 eV either way. Silica's is 9.9 eV against a measured 8.9 (Afanas'ev and Stesmans, 2000)."], "this_stack": {"electron_barrier_ev": null, "hole_barrier_ev": null, "r2scan_gap_at_one_k_point_ev": 0.279}, "mean_of_all_stacks": {"electron_barrier_ev": null, "hole_barrier_ev": null, "percent_with_a_gap": 0.0}, "partly_crystallised": false, "strongest_bragg_peak_of_the_cations": 0.295, "mean_atom_of_the_channel_faces": {"bonds_to_insulator_anions": 2.25, "bonds_to_insulator_cations": 0.188, "bonds_along_the_face": 0.0, "share_with_under_four_bonds": 0.0}, "largest_force_left_ev_angstrom": 0.119, "quench_ps": 13.8, "structure_from_learned_potential": {"lattice_angstrom": [[11.347, 0.0, 0.0], [0.0, 11.347, 0.0], [0.0, 0.0, 32.686]], "sites_fractional": [["Al", 0.997, 0.0248, 0.4394], ["Ga", 0.2479, 0.2257, 0.435], ["Al", 0.0244, 0.5229, 0.4356], ["Ga", 0.243, 0.7281, 0.4274], ["Al", 0.5043, 0.0154, 0.4376], ["Ga", 0.7269, 0.2236, 0.4364], ["Al", 0.4581, 0.4578, 0.4369], ["Ga", 0.7985, 0.7788, 0.4402], ["As", 0.1266, 0.3716, 0.3934], ["As", 0.3797, 0.1202, 0.3874], ["As", 0.1324, 0.8764, 0.3882], ["As", 0.3781, 0.6071, 0.3885], ["As", 0.6238, 0.3764, 0.3952], ["As", 0.871, 0.1273, 0.3908], ["As", 0.629, 0.8703, 0.3982], ["As", 0.8783, 0.6246, 0.3916], ["Al", 0.9997, 0.2531, 0.3489], ["Ga", 0.2531, 0.999, 0.3469], ["Al", 0.0033, 0.7514, 0.3481], ["Ga", 0.245, 0.4919, 0.3467], ["Al", 0.5021, 0.2517, 0.3486], ["Ga", 0.7468, 0.9956, 0.3495], ["Al", 0.5039, 0.7477, 0.3502], ["Ga", 0.7488, 0.5001, 0.3501], ["As", 0.1246, 0.125, 0.3038], ["As", 0.3754, 0.375, 0.3038], ["As", 0.1246, 0.625, 0.3038], ["As", 0.3754, 0.875, 0.3038], ["As", 0.6246, 0.125, 0.3038], ["As", 0.8754, 0.375, 0.3038], ["As", 0.6246, 0.625, 0.3038], ["As", 0.8754, 0.875, 0.3038], ["Al", 0.0, 0.0, 0.2604], ["Ga", 0.25, 0.25, 0.2604], ["Al", 0.0, 0.5, 0.2604], ["Ga", 0.25, 0.75, 0.2604], ["Al", 0.5, 0.0, 0.2604], ["Ga", 0.75, 0.25, 0.2604], ["Al", 0.5, 0.5, 0.2604], ["Ga", 0.75, 0.75, 0.2604], ["As", 0.1246, 0.375, 0.217], ["As", 0.3754, 0.125, 0.217], ["As", 0.1246, 0.875, 0.217], ["As", 0.3754, 0.625, 0.217], ["As", 0.6246, 0.375, 0.217], ["As", 0.8754, 0.125, 0.217], ["As", 0.6246, 0.875, 0.217], ["As", 0.8754, 0.625, 0.217], ["Al", 0.0, 0.25, 0.1736], ["Ga", 0.25, 0.0, 0.1736], ["Al", 0.0, 0.75, 0.1736], ["Ga", 0.25, 0.5, 0.1736], ["Al", 0.5, 0.25, 0.1736], ["Ga", 0.75, 0.0, 0.1736], ["Al", 0.5, 0.75, 0.1736], ["Ga", 0.75, 0.5, 0.1736], ["As", 0.1246, 0.125, 0.1302], ["As", 0.3754, 0.375, 0.1302], ["As", 0.1246, 0.625, 0.1302], ["As", 0.3754, 0.875, 0.1302], ["As", 0.6246, 0.125, 0.1302], ["As", 0.8754, 0.375, 0.1302], ["As", 0.6246, 0.625, 0.1302], ["As", 0.8754, 0.875, 0.1302], ["Al", 0.9987, 0.9968, 0.0857], ["Ga", 0.2518, 0.2513, 0.0879], ["Al", 0.9944, 0.5016, 0.0856], ["Ga", 0.2472, 0.7553, 0.085], ["Al", 0.5035, 0.9973, 0.0824], ["Ga", 0.7522, 0.2506, 0.087], ["Al", 0.4944, 0.5088, 0.0867], ["Ga", 0.7498, 0.7573, 0.0818], ["As", 0.1201, 0.3681, 0.0473], ["As", 0.3849, 0.1414, 0.0416], ["As", 0.1156, 0.8699, 0.0416], ["As", 0.3812, 0.6397, 0.042], ["As", 0.6277, 0.3869, 0.0471], ["As", 0.8686, 0.1208, 0.0464], ["As", 0.6243, 0.8754, 0.0325], ["As", 0.8804, 0.6323, 0.0378], ["Al", 0.0067, 0.2287, 0.0028], ["Ga", 0.23, 0.0293, 0.0093], ["Al", 0.0349, 0.6731, 0.9815], ["Ga", 0.2537, 0.4946, 0.0098], ["Al", 0.5386, 0.2536, 0.9996], ["Ga", 0.7518, 0.0184, 0.9897], ["Al", 0.5058, 0.7407, 0.983], ["Ga", 0.7208, 0.5306, 0.9992], ["O", 0.0408, 0.788, 0.9431], ["O", 0.731, 0.4744, 0.9457], ["O", 0.466, 0.5928, 0.698], ["Sn", 0.7841, 0.0226, 0.7846], ["Sn", 0.6119, 0.6718, 0.6614], ["O", 0.4735, 0.5042, 0.4872], ["Sn", 0.0989, 0.4743, 0.7342], ["Sn", 0.8606, 0.6688, 0.5621], ["O", 0.331, 0.733, 0.4751], ["Sn", 0.503, 0.0648, 0.8359], ["O", 0.9652, 0.0808, 0.49], ["Sn", 0.9705, 0.4564, 0.6243], ["O", 0.146, 0.8913, 0.4937], ["O", 0.0347, 0.6656, 0.5397], ["Sn", 0.7421, 0.603, 0.847], ["Zr", 0.1504, 0.074, 0.5095], ["O", 0.2754, 0.0129, 0.546], ["O", 0.5458, 0.3249, 0.7112], ["Sn", 0.927, 0.2203, 0.6821], ["O", 0.8488, 0.7192, 0.4939], ["O", 0.7647, 0.2318, 0.4929], ["O", 0.3011, 0.4059, 0.9659], ["O", 0.2533, 0.5619, 0.7214], ["Sn", 0.7927, 0.9206, 0.8886], ["O", 0.0751, 0.316, 0.6421], ["O", 0.9579, 0.9785, 0.8889], ["O", 0.4285, 0.622, 0.8244], ["O", 0.2502, 0.9568, 0.9591], ["Sn", 0.9494, 0.9535, 0.6088], ["Sn", 0.4198, 0.4525, 0.8344], ["Sn", 0.555, 0.4889, 0.9253], ["O", 0.6383, 0.1456, 0.9815], ["O", 0.6713, 0.947, 0.5023], ["O", 0.5794, 0.6044, 0.9764], ["Sn", 0.9784, 0.7208, 0.7884], ["Sn", 0.9771, 0.6785, 0.8972], ["O", 0.734, 0.2034, 0.6933], ["O", 0.2401, 0.2239, 0.4949], ["O", 0.5362, 0.3188, 0.9505], ["O", 0.9178, 0.3181, 0.9751], ["O", 0.1, 0.1164, 0.9835], ["O", 0.059, 0.5367, 0.7937], ["Zr", 0.3724, 0.3356, 0.5168], ["O", 0.6071, 0.2542, 0.6169], ["Sn", 0.6439, 0.0869, 0.6213], ["Sn", 0.5739, 0.1429, 0.7234], ["O", 0.8415, 0.853, 0.5715], ["O", 0.9477, 0.5804, 0.9488], ["O", 0.2669, 0.7298, 0.5509], ["O", 0.4094, 0.9757, 0.4751], ["O", 0.933, 0.8788, 0.4467], ["O", 0.3887, 0.1275, 0.7298], ["O", 0.8471, 0.3397, 0.645], ["Zr", 0.0563, 0.9717, 0.9433], ["O", 0.2334, 0.3419, 0.7286], ["O", 0.3747, 0.3355, 0.4502], ["O", 0.1391, 0.0911, 0.4435], ["Sn", 0.2862, 0.2222, 0.773], ["Sn", 0.0879, 0.4336, 0.8453], ["O", 0.0366, 0.6772, 0.7345], ["Sn", 0.811, 0.9103, 0.6967], ["Sn", 0.8999, 0.1891, 0.5323], ["Sn", 0.1556, 0.7032, 0.5975], ["O", 0.7917, 0.7343, 0.6901], ["O", 0.4593, 0.0914, 0.901], ["Sn", 0.3524, 0.9435, 0.9089], ["O", 0.0869, 0.8606, 0.591], ["Sn", 0.021, 0.7725, 0.489], ["O", 0.1317, 0.5123, 0.5931], ["O", 0.2668, 0.4218, 0.8638], ["O", 0.5753, 0.9896, 0.5767], ["O", 0.1433, 0.7151, 0.6601], ["O", 0.9269, 0.0792, 0.7216], ["Sn", 0.6662, 0.3482, 0.6629], ["Sn", 0.3919, 0.431, 0.7151], ["O", 0.1964, 0.9483, 0.7063], ["O", 0.636, 0.1721, 0.857], ["O", 0.1766, 0.0072, 0.8878], ["O", 0.2652, 0.3, 0.5761], ["O", 0.9675, 0.8785, 0.6696], ["O", 0.3504, 0.1338, 0.8203], ["Sn", 0.6325, 0.1147, 0.5181], ["O", 0.6983, 0.0129, 0.9267], ["Sn", 0.7578, 0.3, 0.8383], ["Sn", 0.0812, 0.9443, 0.8424], ["O", 0.9792, 0.4558, 0.4796], ["O", 0.595, 0.1008, 0.7834], ["Sn", 0.9961, 0.2219, 0.7863], ["O", 0.689, 0.5152, 0.6573], ["Sn", 0.4384, 0.7183, 0.8759], ["O", 0.5294, 0.3879, 0.8751], ["O", 0.4181, 0.4798, 0.5618], ["O", 0.7638, 0.1246, 0.5646], ["Sn", 0.6455, 0.8423, 0.55], ["Sn", 0.6188, 0.1791, 0.9188], ["Sn", 0.3362, 0.8729, 0.5165], ["O", 0.0017, 0.516, 0.6825], ["O", 0.147, 0.3068, 0.8055], ["O", 0.6874, 0.6782, 0.5656], ["O", 0.4044, 0.3722, 0.7802], ["O", 0.9006, 0.8815, 0.7556], ["O", 0.1017, 0.655, 0.4503], ["O", 0.8075, 0.2003, 0.7878], ["O", 0.3702, 0.3813, 0.657], ["O", 0.8085, 0.748, 0.8928], ["O", 0.9666, 0.0506, 0.8089], ["Sn", 0.3128, 0.686, 0.6816], ["Sn", 0.2274, 0.4969, 0.9211], ["O", 0.3874, 0.8398, 0.6754], ["O", 0.9901, 0.1089, 0.6381], ["Zr", 0.143, 0.1878, 0.6054], ["O", 0.7247, 0.9438, 0.8338], ["O", 0.8964, 0.9751, 0.967], ["O", 0.0339, 0.0806, 0.5643], ["O", 0.0324, 0.2963, 0.5491], ["Sn", 0.0652, 0.4682, 0.5312], ["O", 0.9837, 0.3217, 0.7331], ["O", 0.9037, 0.4873, 0.5659], ["O", 0.4672, 0.8122, 0.9375], ["O", 0.6955, 0.4519, 0.8193], ["O", 0.1167, 0.8651, 0.7879], ["O", 0.9414, 0.6451, 0.6196], ["O", 0.2838, 0.7966, 0.8842], ["O", 0.5305, 0.0591, 0.6699], ["O", 0.0049, 0.7793, 0.8466], ["O", 0.0664, 0.3853, 0.9058], ["O", 0.4828, 0.7743, 0.5339], ["Sn", 0.3073, 0.4491, 0.6079], ["O", 0.8864, 0.5306, 0.8735], ["O", 0.3163, 0.6241, 0.6231], ["O", 0.1685, 0.5971, 0.9747], ["O", 0.9382, 0.328, 0.8327], ["O", 0.6037, 0.6304, 0.8839], ["O", 0.5036, 0.227, 0.5269], ["O", 0.2343, 0.4863, 0.5129], ["Sn", 0.3784, 0.6143, 0.5218], ["Sn", 0.0635, 0.9731, 0.7415], ["Zr", 0.3381, 0.0103, 0.6806], ["O", 0.2564, 0.0978, 0.6373], ["O", 0.6932, 0.9846, 0.7321], ["O", 0.1258, 0.5927, 0.8803], ["O", 0.3961, 0.5751, 0.9147], ["O", 0.7797, 0.2866, 0.8998], ["O", 0.6034, 0.1248, 0.4535], ["Sn", 0.8948, 0.4126, 0.9264], ["O", 0.8113, 0.6822, 0.7999], ["Sn", 0.9698, 0.6969, 0.6785], ["O", 0.7779, 0.9862, 0.6409], ["O", 0.1363, 0.1241, 0.7625], ["O", 0.4742, 0.8999, 0.857]]}, "structure_after_r2scan": {"lattice_angstrom": [[11.347, 0.0, 0.0], [0.0, 11.347, 0.0], [0.0, 0.0, 32.686]], "sites_fractional": [["Al", 0.9896, 0.0343, 0.4414], ["Ga", 0.2454, 0.2237, 0.4364], ["Al", 0.0236, 0.5194, 0.4375], ["Ga", 0.2464, 0.7173, 0.4304], ["Al", 0.509, 0.0148, 0.4378], ["Ga", 0.7277, 0.2265, 0.4369], ["Al", 0.4586, 0.4536, 0.4378], ["Ga", 0.804, 0.7841, 0.4374], ["As", 0.1259, 0.3702, 0.3949], ["As", 0.3815, 0.1214, 0.3891], ["As", 0.1511, 0.8585, 0.3845], ["As", 0.3802, 0.6041, 0.3887], ["As", 0.6243, 0.3769, 0.3955], ["As", 0.8689, 0.1302, 0.3904], ["As", 0.6324, 0.8717, 0.3982], ["As", 0.878, 0.6215, 0.3928], ["Al", 0.0005, 0.2544, 0.3488], ["Ga", 0.2558, 0.0074, 0.3466], ["Al", 0.9972, 0.7471, 0.3479], ["Ga", 0.2438, 0.4905, 0.3469], ["Al", 0.5024, 0.2522, 0.3484], ["Ga", 0.7461, 0.9961, 0.3489], ["Al", 0.505, 0.7485, 0.3504], ["Ga", 0.7488, 0.5002, 0.3493], ["As", 0.1246, 0.125, 0.3038], ["As", 0.3754, 0.375, 0.3038], ["As", 0.1246, 0.625, 0.3038], ["As", 0.3754, 0.875, 0.3038], ["As", 0.6246, 0.125, 0.3038], ["As", 0.8754, 0.375, 0.3038], ["As", 0.6246, 0.625, 0.3038], ["As", 0.8754, 0.875, 0.3038], ["Al", 0.0, 0.0, 0.2604], ["Ga", 0.25, 0.25, 0.2604], ["Al", 0.0, 0.5, 0.2604], ["Ga", 0.25, 0.75, 0.2604], ["Al", 0.5, 0.0, 0.2604], ["Ga", 0.75, 0.25, 0.2604], ["Al", 0.5, 0.5, 0.2604], ["Ga", 0.75, 0.75, 0.2604], ["As", 0.1246, 0.375, 0.217], ["As", 0.3754, 0.125, 0.217], ["As", 0.1246, 0.875, 0.217], ["As", 0.3754, 0.625, 0.217], ["As", 0.6246, 0.375, 0.217], ["As", 0.8754, 0.125, 0.217], ["As", 0.6246, 0.875, 0.217], ["As", 0.8754, 0.625, 0.217], ["Al", 0.0, 0.25, 0.1736], ["Ga", 0.25, 0.0, 0.1736], ["Al", 0.0, 0.75, 0.1736], ["Ga", 0.25, 0.5, 0.1736], ["Al", 0.5, 0.25, 0.1736], ["Ga", 0.75, 0.0, 0.1736], ["Al", 0.5, 0.75, 0.1736], ["Ga", 0.75, 0.5, 0.1736], ["As", 0.1246, 0.125, 0.1302], ["As", 0.3754, 0.375, 0.1302], ["As", 0.1246, 0.625, 0.1302], ["As", 0.3754, 0.875, 0.1302], ["As", 0.6246, 0.125, 0.1302], ["As", 0.8754, 0.375, 0.1302], ["As", 0.6246, 0.625, 0.1302], ["As", 0.8754, 0.875, 0.1302], ["Al", 0.9958, 0.9984, 0.0859], ["Ga", 0.2499, 0.2529, 0.0883], ["Al", 0.9924, 0.5029, 0.0854], ["Ga", 0.245, 0.7553, 0.0853], ["Al", 0.5005, 0.9989, 0.0828], ["Ga", 0.7498, 0.2524, 0.0872], ["Al", 0.4923, 0.5106, 0.0865], ["Ga", 0.7478, 0.7577, 0.0821], ["As", 0.1172, 0.3679, 0.047], ["As", 0.381, 0.1428, 0.0415], ["As", 0.1091, 0.8676, 0.0414], ["As", 0.3745, 0.6379, 0.0409], ["As", 0.6272, 0.3901, 0.0467], ["As", 0.8648, 0.1215, 0.0452], ["As", 0.6186, 0.8745, 0.0328], ["As", 0.8769, 0.6329, 0.0367], ["Al", 0.0024, 0.2325, 0.003], ["Ga", 0.224, 0.0286, 0.0117], ["Al", 0.0291, 0.6732, 0.9803], ["Ga", 0.2472, 0.4928, 0.0079], ["Al", 0.5328, 0.2577, 0.0007], ["Ga", 0.7418, 0.0193, 0.9916], ["Al", 0.4974, 0.7407, 0.9844], ["Ga", 0.7157, 0.5318, 0.9981], ["O", 0.0384, 0.7895, 0.9423], ["O", 0.7247, 0.4791, 0.9433], ["O", 0.4678, 0.5976, 0.7067], ["Sn", 0.7761, 0.02, 0.7919], ["Sn", 0.6211, 0.6751, 0.6736], ["O", 0.4729, 0.4989, 0.4885], ["Sn", 0.1064, 0.4492, 0.7378], ["Sn", 0.8681, 0.6728, 0.568], ["O", 0.3359, 0.7264, 0.4771], ["Sn", 0.489, 0.0724, 0.839], ["O", 0.9653, 0.0803, 0.4925], ["Sn", 0.9749, 0.4645, 0.6308], ["O", 0.1502, 0.8841, 0.4948], ["O", 0.0328, 0.6689, 0.5405], ["Sn", 0.733, 0.6089, 0.8488], ["Zr", 0.1544, 0.0651, 0.5104], ["O", 0.2823, 0.0075, 0.546], ["O", 0.5493, 0.3185, 0.715], ["Sn", 0.92, 0.2154, 0.6827], ["O", 0.8472, 0.7332, 0.4917], ["O", 0.7697, 0.2345, 0.4938], ["O", 0.2896, 0.4021, 0.9634], ["O", 0.2506, 0.5534, 0.7241], ["Sn", 0.794, 0.9264, 0.8992], ["O", 0.0805, 0.3253, 0.6446], ["O", 0.9605, 0.9788, 0.89], ["O", 0.414, 0.626, 0.8246], ["O", 0.2456, 0.9555, 0.9614], ["Sn", 0.9556, 0.9561, 0.6103], ["Sn", 0.4062, 0.4566, 0.8349], ["Sn", 0.5447, 0.492, 0.9255], ["O", 0.6353, 0.1527, 0.9829], ["O", 0.6739, 0.952, 0.5048], ["O", 0.5715, 0.6047, 0.9758], ["Sn", 0.9544, 0.7198, 0.7875], ["Sn", 0.9742, 0.6858, 0.8954], ["O", 0.7362, 0.2008, 0.6941], ["O", 0.2374, 0.2196, 0.4968], ["O", 0.5289, 0.3224, 0.9508], ["O", 0.9165, 0.3238, 0.9747], ["O", 0.089, 0.1136, 0.9838], ["O", 0.0345, 0.5515, 0.7883], ["Zr", 0.3703, 0.3354, 0.5181], ["O", 0.6122, 0.2547, 0.6191], ["Sn", 0.6451, 0.086, 0.6237], ["Sn", 0.5752, 0.1364, 0.7265], ["O", 0.849, 0.8562, 0.5736], ["O", 0.9421, 0.5843, 0.9461], ["O", 0.2759, 0.729, 0.5535], ["O", 0.4111, 0.9699, 0.4738], ["O", 0.9471, 0.8817, 0.4416], ["O", 0.3896, 0.1221, 0.731], ["O", 0.8484, 0.3492, 0.6491], ["Zr", 0.0587, 0.9721, 0.944], ["O", 0.243, 0.3281, 0.7221], ["O", 0.3711, 0.3344, 0.4521], ["O", 0.1376, 0.0824, 0.4433], ["Sn", 0.2839, 0.2206, 0.7706], ["Sn", 0.0701, 0.4494, 0.8423], ["O", 0.0493, 0.7548, 0.738], ["Sn", 0.8195, 0.9225, 0.7005], ["Sn", 0.9033, 0.1914, 0.5342], ["Sn", 0.1696, 0.7074, 0.6011], ["O", 0.8024, 0.7425, 0.6987], ["O", 0.4462, 0.0973, 0.9027], ["Sn", 0.3461, 0.9442, 0.9109], ["O", 0.0927, 0.8593, 0.5935], ["Sn", 0.0197, 0.7727, 0.4883], ["O", 0.1375, 0.5219, 0.5972], ["O", 0.25, 0.4208, 0.8605], ["O", 0.5775, 0.9835, 0.5808], ["O", 0.1504, 0.7181, 0.6632], ["O", 0.932, 0.0705, 0.7208], ["Sn", 0.6652, 0.3484, 0.6659], ["Sn", 0.398, 0.4297, 0.7174], ["O", 0.1903, 0.9694, 0.7051], ["O", 0.6212, 0.1837, 0.8583], ["O", 0.1743, 0.0116, 0.8914], ["O", 0.2677, 0.3072, 0.5787], ["O", 0.9683, 0.8825, 0.6687], ["O", 0.3427, 0.1534, 0.8219], ["Sn", 0.6369, 0.1208, 0.5184], ["O", 0.6707, 0.0134, 0.9273], ["Sn", 0.7499, 0.3026, 0.839], ["Sn", 0.0796, 0.9528, 0.8444], ["O", 0.9812, 0.4568, 0.4828], ["O", 0.5842, 0.0918, 0.7868], ["Sn", 0.9848, 0.2221, 0.7856], ["O", 0.6875, 0.5161, 0.6655], ["Sn", 0.4256, 0.7207, 0.8765], ["O", 0.5179, 0.3938, 0.8748], ["O", 0.4234, 0.4809, 0.5637], ["O", 0.7657, 0.1279, 0.5658], ["Sn", 0.6515, 0.8444, 0.5515], ["Sn", 0.6081, 0.1806, 0.9202], ["Sn", 0.3443, 0.8692, 0.5167], ["O", 0.0078, 0.527, 0.6914], ["O", 0.1338, 0.3459, 0.7928], ["O", 0.6954, 0.682, 0.5683], ["O", 0.3966, 0.3772, 0.7799], ["O", 0.8923, 0.8928, 0.7643], ["O", 0.1022, 0.6523, 0.4513], ["O", 0.7951, 0.2002, 0.7885], ["O", 0.3985, 0.3944, 0.6575], ["O", 0.8065, 0.7515, 0.8924], ["O", 0.9603, 0.0621, 0.8134], ["Sn", 0.3152, 0.6846, 0.6871], ["Sn", 0.215, 0.4942, 0.9193], ["O", 0.3834, 0.841, 0.6805], ["O", 0.9864, 0.1183, 0.6366], ["Zr", 0.1429, 0.1971, 0.6063], ["O", 0.7249, 0.9528, 0.8431], ["O", 0.8713, 0.9629, 0.9593], ["O", 0.0424, 0.0813, 0.5651], ["O", 0.0312, 0.3008, 0.5527], ["Sn", 0.0658, 0.4732, 0.5347], ["O", 0.9763, 0.3142, 0.7315], ["O", 0.9096, 0.4925, 0.5713], ["O", 0.4592, 0.8113, 0.9381], ["O", 0.6914, 0.4557, 0.821], ["O", 0.1543, 0.9023, 0.794], ["O", 0.9374, 0.6463, 0.6266], ["O", 0.2727, 0.7987, 0.8863], ["O", 0.5318, 0.0598, 0.6719], ["O", 0.002, 0.7847, 0.8424], ["O", 0.0564, 0.3905, 0.9026], ["O", 0.4916, 0.772, 0.5342], ["Sn", 0.3151, 0.454, 0.6104], ["O", 0.886, 0.5372, 0.8698], ["O", 0.3264, 0.6277, 0.6278], ["O", 0.1614, 0.5949, 0.9727], ["O", 0.9333, 0.3316, 0.8305], ["O", 0.5928, 0.6361, 0.8841], ["O", 0.5031, 0.2268, 0.528], ["O", 0.2356, 0.4874, 0.5161], ["Sn", 0.3849, 0.6124, 0.5238], ["Sn", 0.0694, 0.9656, 0.7461], ["Zr", 0.3373, 0.0136, 0.6804], ["O", 0.2572, 0.1028, 0.636], ["O", 0.6948, 0.9894, 0.7355], ["O", 0.1208, 0.5987, 0.8774], ["O", 0.3837, 0.5733, 0.9128], ["O", 0.7794, 0.2874, 0.8993], ["O", 0.6063, 0.1258, 0.4544], ["Sn", 0.8889, 0.4165, 0.926], ["O", 0.7882, 0.6871, 0.7991], ["Sn", 0.9803, 0.7069, 0.6836], ["O", 0.7803, 0.9893, 0.6436], ["O", 0.129, 0.1327, 0.7649], ["O", 0.4567, 0.9062, 0.8569]]}, "definitions": "The barrier for holes is the channel's valence edge less the insulator's, and that for electrons is the insulator's conduction edge less the channel's. By our own rule, the glass's valence edge passes over one filled level for every 20 anions, which in oxides usually puts it 0.2 to 0.7 eV under the highest, and with nitrogen can put it further. Its conduction edge passes over up to as many empty levels that are spread over fewer than ten atoms.", "notes_on_the_results": {"why_null": "Most of this design's stacks have no gap, so charge can cross their interfaces and pin the line-up. The mean barriers are left null, as are those of each stack with no gap."}, "run_times": ["r²SCAN and HSE06 on the channel's crystal in our DFT code (8 atoms): 41 s on 16 vCPUs (AMD EPYC).", "melt, quench and vibrations of the glass with PET-MAD, 6 runs (111 atoms): 1,731 to 2,697 s each on 4 vCPUs (AMD EPYC).", "r²SCAN relaxation of the glass in our DFT code, 6 runs (111 atoms): 116 to 517 s each on 16 vCPUs (AMD EPYC, Intel Xeon).", "levels of the glass in our DFT code, once with HSE06 and twice with dielectric-dependent PBE0, 6 runs (111 atoms): 345 to 764 s each on 16 vCPUs (AMD EPYC, Intel Xeon).", "melt and quench of the insulator on the channel with PET-MAD, 10 runs (238 atoms): 561 to 1,138 s each on 16 vCPUs (AMD EPYC, Intel Xeon).", "r²SCAN relaxation of the stack in our DFT code, 10 runs (238 atoms): 282 to 430 s each on 16 vCPUs (AMD EPYC, Intel Xeon)."]}